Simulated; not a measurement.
{"formula": "Ba3InN", "space_group": "C2/m", "property": "magnetic ground state among collinear orders", "method": {"name": "r²SCAN+rVV10", "program": "dft", "known_error": "On metals with no moment on V to Ni or in an f shell in our tests, it told rightly whether a magnet has a net moment or is an antiferromagnet in 4 of 7, gave moments to 7 of 18 that have no magnetic order, and made weak magnets' moments several times too large. Its competing phases and elements may have used one too. Put on one zero, their energies agreed within 0.13 meV per atom in nine of ten, but about one magnetic run in fifty ended in another state."}, "notes": ["The moments are spins alone, and a site's is that within a sphere whose radius is about 0.4 of its atom's shortest bond.", "A label such as N2 counts that element's sites, in the structure's order.", "r²SCAN+rVV10 can give a metal moments that are too large, or that the real one lacks, and can choose the wrong order."], "caution": "Some of these results are doubtful; see the notes after them.", "values": {"magnetic_order": "antiferromagnetic", "kind_of_order_is_decided_in_this_method": true, "net_moment_μB_per_formula_unit": 0.0, "site_moments_μB": {"In": [0.54, -0.54], "N2": [0.04, -0.04]}, "list_of_orders": [{"order": "the ground state's order (spins opposed in all of the In–In pairs at 5.23 Å, all at 5.56 Å and none at 5.67 Å)", "energy_meV_per_magnetic_atom": -69}, {"order": "spins opposed in all of the In–In pairs at 5.23 Å, all at 5.56 Å and all at 5.67 Å", "energy_meV_per_magnetic_atom": -49}, {"order": "spins opposed in all of the In–In pairs at 5.23 Å, none at 5.56 Å and all at 5.67 Å", "energy_meV_per_magnetic_atom": -46}, {"order": "spins opposed in all of the In–In pairs at 5.23 Å, none at 5.56 Å and none at 5.67 Å", "energy_meV_per_magnetic_atom": -37}, {"order": "parallel spins (0.4 μB on In)", "energy_meV_per_magnetic_atom": 0}]}, "structure": {"cell": {"a": 13.318, "b": 7.867, "c": 6.749, "beta": 95.15}, "sites": [["Ba", "4i", 0.1553, 0, 0.2802], ["Ba", "8j", 0.0797, 0.2311, 0.765], ["In", "4i", 0.339, 0, 0.7483], ["N", "2a", 0, 0, 0], ["N", "2c", 0, 0, 0.5]], "relaxed_in": "r²SCAN+rVV10", "starting_structure": "a calculated one from the Alexandria database"}, "ground_state": {"method": "r²SCAN+rVV10", "program": "dft", "energy_above_hull_meV_per_atom": 0}, "notes_on_the_results": {"notes": ["By their coarse meshes of k-points, the list's energies can be several meV off.", "Spins are opposed in all of the In–In pairs at 5.23 Å and in all at 5.56 Å.", "This is the lowest state found from 20 collinear starts. The list's distances and energies, per In, are from rougher runs with fewer k-points, on one structure close to the final one. With the two compared states relaxed and with the full k-points, this state lies 55 meV per In below parallel spins. The list leaves out further states, from −25 up."]}}